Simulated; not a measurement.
{"formula": "LiInSe2", "space_group": "R-3m", "property": "orbital make-up of the electronic states", "method": {"name": "r²SCAN, with Löwdin's projections of the states", "program": "our DFT code", "known_error": "In our tests on 61 crystals, our DFT code and VASP agreed within 0.05 eV on a centre and 1 point on a share nine times in ten, but another choice of orbitals often changes a share by 10 to 60% of itself, and typically moves a centre by 0.1 eV, or by 0.3 for an early metal's d and 0.7 for a metal's p."}, "notes": ["Our DFT code projects the states on free atoms' orbitals, made orthogonal by Löwdin's method, and our own script averages over energy, so counts and shares are approximate.", "A shell's centre is the mean energy of the middle 80% of its filled states, over all its element's atoms, and its marks are the means around their 10% and 90% points. Its count includes its share of the bonds, so a formally empty shell has one too.", "Energies are from the valence-band top, and states are counted down to −17 eV. A shell may have gaps between its marks, so its centre is a mean and needn't be a level. Weight in a distant band can pull a mark far out, and the centre too.", "The shares of the highest filled and the lowest empty state are means over any states that are degenerate with them. Those within 0.3 eV can differ, since a flatter band nearby can outweigh that state.", "The rest of the states lies in shells that aren't named, such as most elements' outer s, or in no orbital, as between the atoms. Most metals' empty p shells aren't projected on, so their neighbours' counts and shares take in part of that weight.", "These states are calculated without spin–orbit coupling, which would split In 5p and Se 4p.", "The remaining notes are on the crystal's structure and ground state.", "A real form can lie above another if it is made at high pressure or temperature. DFT can also misrank two forms, as r²SCAN puts rutile above anatase, and hcp Co above bcc.", "The gap in r²SCAN is typically 20 to 30% too narrow, by our tests."], "caution": "The crystal's structure or ground state is in some doubt; see the notes after the results.", "structure": {"cell": {"a": 3.927, "c": 19.51}, "sites": [["Li", "3a", 0, 0, 0], ["In", "3b", 0, 0, 0.5], ["Se", "6c", 0, 0, 0.2477]], "relaxed_in": "r²SCAN", "starting_structure": "a calculated one from the Materials Project"}, "values": {"filled_shells": {"In 5s": {"electrons_per_atom": 1.0, "centre_eV": -5.51, "lower_mark_eV": -11.0, "upper_mark_eV": -3.9}, "In 5p": {"electrons_per_atom": 1.6, "centre_eV": null, "lower_mark_eV": null, "upper_mark_eV": -1.4}, "Se 4p": {"electrons_per_atom": 4.8, "centre_eV": -1.89, "lower_mark_eV": -4.6, "upper_mark_eV": -0.4}}, "shares_within_0.3_eV_of_the_valence_band_top_percent": {"Se 4p": 97, "In 5p": 1, "the rest": 2}, "shares_within_0.3_eV_of_the_conduction_band_bottom_percent": {"In 5s": 48, "Se 4p": 29, "the rest": 23}, "shares_of_the_highest_filled_state_percent": {"Se 4p": 98, "the rest": 1}, "shares_of_the_lowest_empty_state_percent": {"In 5s": 49, "Se 4p": 25, "the rest": 26}}, "ground_state": {"method": "r²SCAN", "program": "our DFT code", "energy_above_hull_meV_per_atom": 65, "magnetic_order": "none"}, "notes_on_the_results": {"notes": ["Part of In 5p lies far down, among the s bands, which pull its lower mark down to −12.5 eV, and can pull its centre too, which comes out at −5.45 eV, so neither is given as a value.", "The remaining notes are on the crystal's structure and ground state.", "The crystal lies 65 meV per atom above another structure of this formula, one from the Materials Project in space group I-42d."]}, "run_times": {"this_property": ["Our DFT code, r²SCAN single point with density of states (4 atoms, 8×8×8 k-mesh, 17×17×17 k-mesh for the density of states): 30 s on 4 vCPUs (AMD EPYC)."]}}